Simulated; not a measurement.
{"material": "AuSn on Ga₂AsSb(001)", "family": "metallic compounds on III–V and II–VI semiconductors", "design": {"semiconductor": "Ga2AsSb", "face": "(001)", "contact": "AuSn"}, "name": "AuSn on Ga₂AsSb(001)", "semiconductor": "Ga2AsSb", "semiconductor_face": "(001)", "contact": "AuSn", "contact_structure": "relaxed from COD 1510301", "contact_space_group": "P6_3/mmc", "spin": "none, so any magnetic order is left out", "terminating_element": null, "segregated_element": null, "method": "Periodic cells of alternating semiconductor and contact, each with two interfaces and its own orientation of the contact, which takes the strain. The learned potential PET-MAD chose each cell's endings and arrangement. Our DFT code then relaxed all but the semiconductor's middle in r²SCAN (PAW, 480 eV). A barrier joins r²SCAN's Fermi level to the bulk's HSE06 band edges through the electrostatic potential in that middle, with spin–orbit coupling in the valence edge. It and the interface energy are means of the cell's two interfaces. The interface energy is against the bulk semiconductor and the strained contact, whose strain energy is the learned potential's, at the chemical potentials given, which are in the middle of any range that is left free, and against the pure element for any added atoms. That with no reservoir has each cell at the potentials that favour it least, of those that the two crystals allow with the difference between the two mixed elements held as given. A relaxation has settled once its forces are under 0.12 eV/Å and the next step promises under 0.03 eV, or once they are under 0.35 eV/Å and two steps have gained under 0.03 eV.", "check_against_measurements": {"summary": "This method failed its comparison with measurements on such contacts. Against 47 published barriers of cleanly laid contacts on III–V crystals, nearly all pure metals and two on an antimony-covered face, it was 0.30 eV off (root mean square), and 0.19 eV too low on average. The difference between two contacts on one crystal was 0.22 eV off, which is worse than the 0.17 eV of predicting none, though the difference between two semiconductors under one metal did beat that. These compounds, the ordered alloys and interface energies are unchecked. So these values are this method's, and aren't known to be a real contact's.", "properties": {}}, "notes": ["arsenic's chemical potential is against its layers as r²SCAN relaxed them, which lie much further apart than in grey arsenic", "every interface is clean and at 0 K; the search lets the outer 3 to 4 Å of each crystal mix, which for a reactive metal can take up most or all of the contact, as that may be only 11 Å thick", "the search is short and can miss the lowest arrangement, and the barriers have no image lowering or band bending", "the k-mesh is shifted to leave out the zone's centre, so states at a band's very edge aren't sampled; a negative barrier means that the Fermi level lies in the band, and its size is rough", "VASP supplied the band edges' small steps from the k-mesh to the true extrema, and the spin–orbit shift", "the two mixed elements' chemical potentials differ as the energies of formation of GaAs and GaSb do, or as nearly as the contact allows", "Ga₂AsSb is an ordered crystal, which stands for the alloy with equal parts", "a parent compound's calculated gap is 0.2 to 0.4 eV too narrow, so this crystal's is probably narrower than the real alloy's"], "caution": "Some of these results are doubtful; see the notes after them.", "electron_barrier_eV": 0.31, "hole_barrier_eV": 0.11, "hse06_band_gap_eV": 0.41, "interface_energy_J_per_m2": 0.57, "interface_energy_with_no_reservoir_J_per_m2": 0.63, "values_are": "means over the cells", "cells_without_a_result": 0, "barrier_standard_error_eV": 0.1, "barrier_standard_error_is": "from the 0.14 eV by which such a contact's cells usually scatter", "chemical_potentials_against_the_elements_eV": {"Ga": -0.2, "As": -0.63, "Sb": -0.2, "Au": -0.19, "Sn": -0.19}, "cells": [{"contact_face": "(10-11)", "contact_strains_percent": [1.1, -2.3], "area_angstrom2": 87.2, "formula": "As20Au24Ga45Sb25Sn24", "electron_barrier_eV": 0.3, "hole_barrier_eV": 0.11, "interface_energy_J_per_m2": 0.55, "k_mesh": [4, 4, 1], "largest_force_eV_per_angstrom": 0.066, "relaxation_settled": true, "thickest_mixed_layer_angstrom": 0.0, "contact_atoms": 48, "contact_atoms_over_3.6_angstrom_from_the_semiconductors": 30, "structure_from_the_learned_potential": {"lattice_angstrom": [[4.176, 8.351, 0.0], [-8.351, 4.176, 0.0], [3.072, -0.374, 39.891]], "species": ["Sn", "Sn", "Sn", "Au", "Au", "Au", "Sn", "Sn", "Sn", "Au", "Au", "Sn", "Sn", "Sn", "Au", "Ga", "Ga", "Ga", "Ga", "Ga", "Sb", "Sb", "Sb", "Sb", "Sb", "Ga", "Ga", "Ga", "Ga", "Ga", "As", "As", "As", "As", "As", "Ga", "Ga", "Ga", "Ga", "Ga", "Sb", "Sb", "Sb", "Sb", "Sb", "Ga", "Ga", "Ga", "Ga", "Ga", "As", "As", "As", "As", "As", "Ga", "Ga", "Ga", "Ga", "Ga", "Sb", "Sb", "Sb", "Sb", "Sb", "Ga", "Ga", "Ga", "Ga", "Ga", "As", "As", "As", "As", "As", "Ga", "Ga", "Ga", "Ga", "Ga", "Sb", "Sb", "Sb", "Sb", "Sb", "Ga", "Ga", "Ga", "Ga", "Ga", "As", "As", "As", "As", "As", "Ga", "Ga", "Ga", "Ga", "Ga", "Sb", "Sb", "Sb", "Sb", "Sb", "Au", "Au", "Au", "Au", "Sn", "Au", "Sn", "Sn", "Au", "Sn", "Sn", "Sn", "Au", "Au", "Au", "Sn", "Sn", "Sn", "Au", "Au", "Au", "Sn", "Sn", "Sn", "Au", "Au", "Au", "Sn", "Sn", "Sn", "Au", "Au", "Au"], "cartesian_positions_angstrom": [[-2.908, 3.428, -16.972], [-2.934, 10.352, -16.883], [1.328, 4.757, -16.646], [-3.651, 5.743, -15.503], [-7.886, 4.371, -15.509], [0.53, 7.08, -15.324], [-0.311, 2.641, -14.415], [-0.314, 9.562, -14.364], [-4.306, 8.192, -14.355], [-2.89, 10.522, -13.96], [-2.926, 3.426, -13.957], [-1.356, 5.77, -13.8], [-5.59, 4.593, -13.795], [2.681, 7.667, -13.664], [1.453, 4.515, -13.553], [-2.157, 1.696, -12.123], [-6.259, 6.604, -12.021], [-2.135, 9.575, -11.732], [-2.058, 7.094, -11.614], [2.073, 5.987, -11.596], [-0.046, 2.107, -10.434], [0.008, 10.383, -10.361], [-4.206, 6.351, -10.294], [-4.119, 10.377, -10.166], [-0.037, 6.322, -10.112], [-4.182, 4.174, -8.781], [-0.054, 4.121, -8.694], [0.031, 0.067, -8.733], [0.062, 8.431, -8.595], [-4.2, 8.323, -8.57], [-6.246, 4.184, -7.334], [2.039, 4.16, -7.271], [2.148, 8.378, -7.271], [-2.126, 4.167, -7.314], [-2.07, 8.358, -7.257], [-2.09, 10.455, -5.916], [-6.265, 6.253, -5.913], [2.087, 6.267, -5.914], [-2.087, 2.103, -5.906], [-2.085, 6.26, -5.914], [-4.176, 2.088, -4.326], [-4.176, 6.264, -4.326], [-4.176, 10.439, -4.326], [0.0, 2.088, -4.326], [0.0, 6.264, -4.326], [-4.176, 4.176, -2.748], [-4.176, 8.351, -2.748], [0.0, 0.0, -2.748], [0.0, 4.176, -2.748], [0.0, 8.351, -2.748], [-6.264, 4.176, -1.374], [2.088, 4.176, -1.374], [2.088, 8.351, -1.374], [-2.088, 4.176, -1.374], [-2.088, 8.351, -1.374], [-2.088, 10.439, 0.0], [-6.264, 6.264, 0.0], [2.088, 6.264, 0.0], [-2.088, 2.088, 0.0], [-2.088, 6.264, 0.0], [-4.176, 2.088, 1.579], [-4.176, 6.264, 1.579], [-4.176, 10.439, 1.579], [0.0, 2.088, 1.579], [0.0, 6.264, 1.579], [-4.176, 4.176, 3.158], [-4.176, 8.351, 3.158], [0.0, 0.0, 3.158], [0.0, 4.176, 3.158], [0.0, 8.351, 3.158], [-6.264, 4.176, 4.531], [2.088, 4.176, 4.531], [2.088, 8.351, 4.531], [-2.088, 4.176, 4.531], [-2.088, 8.351, 4.531], [-2.084, 10.441, 5.922], [-6.271, 6.263, 5.916], [2.097, 6.263, 5.907], [-2.092, 2.087, 5.906], [-2.096, 6.266, 5.906], [0.002, 6.281, 7.468], [-0.016, 2.062, 7.494], [-4.18, 6.242, 7.499], [-4.176, 10.451, 7.508], [-4.164, 2.088, 7.508], [-0.045, 4.184, 9.015], [-4.162, 8.342, 9.06], [0.064, 8.345, 9.083], [-4.198, 4.168, 9.113], [4.159, 8.35, 9.129], [2.036, 4.142, 10.353], [-2.032, 8.364, 10.424], [-2.087, 4.202, 10.462], [-6.286, 4.132, 10.52], [2.098, 8.347, 10.547], [-6.267, 6.278, 11.782], [-2.032, 6.31, 11.821], [2.1, 6.148, 11.806], [-2.041, 10.369, 11.92], [-2.094, 2.16, 11.897], [-4.181, 6.75, 13.297], [-4.183, 9.865, 13.428], [0.063, 6.178, 13.458], [0.006, 1.969, 13.48], [-4.16, 2.378, 13.54], [3.596, 8.023, 14.85], [0.586, 8.4, 14.912], [-4.689, 4.746, 15.007], [0.062, 4.073, 15.249], [-5.846, 7.008, 16.28], [-4.327, 9.72, 16.341], [-1.766, 8.552, 16.344], [-1.414, 1.762, 16.456], [-4.092, 2.604, 16.683], [1.355, 6.221, 16.595], [-6.747, 3.622, 16.733], [-2.314, 4.92, 16.634], [-3.585, 7.222, 17.972], [0.505, 8.587, 18.114], [0.7, 1.732, 18.182], [-4.359, 2.591, 19.485], [-0.143, 3.973, 19.448], [-4.346, 9.597, 19.259], [-2.764, 4.939, 19.458], [1.338, 6.335, 19.516], [-6.985, 3.583, 19.639], [-5.387, 6.002, 19.851], [-1.354, 7.381, 19.838], [2.863, 8.76, 19.848], [-2.203, 9.738, 21.225], [-2.115, 2.824, 21.214], [2.219, 4.281, 21.212], [-2.864, 5.153, 22.588], [1.373, 6.532, 22.62], [-7.093, 3.731, 22.618], [-1.323, 7.549, 22.686], [2.816, 8.942, 22.728], [-5.542, 6.177, 22.677]]}, "structure_relaxed_in_r2scan": {"lattice_angstrom": [[4.176, 8.351, 0.0], [-8.351, 4.176, 0.0], [3.022, -0.334, 39.907]], "species": ["Sn", "Sn", "Sn", "Au", "Au", "Au", "Sn", "Sn", "Sn", "Au", "Au", "Sn", "Sn", "Sn", "Au", "Ga", "Ga", "Ga", "Ga", "Ga", "Sb", "Sb", "Sb", "Sb", "Sb", "Ga", "Ga", "Ga", "Ga", "Ga", "As", "As", "As", "As", "As", "Ga", "Ga", "Ga", "Ga", "Ga", "Sb", "Sb", "Sb", "Sb", "Sb", "Ga", "Ga", "Ga", "Ga", "Ga", "As", "As", "As", "As", "As", "Ga", "Ga", "Ga", "Ga", "Ga", "Sb", "Sb", "Sb", "Sb", "Sb", "Ga", "Ga", "Ga", "Ga", "Ga", "As", "As", "As", "As", "As", "Ga", "Ga", "Ga", "Ga", "Ga", "Sb", "Sb", "Sb", "Sb", "Sb", "Ga", "Ga", "Ga", "Ga", "Ga", "As", "As", "As", "As", "As", "Ga", "Ga", "Ga", "Ga", "Ga", "Sb", "Sb", "Sb", "Sb", "Sb", "Au", "Au", "Au", "Au", "Sn", "Au", "Sn", "Sn", "Au", "Sn", "Sn", "Sn", "Au", "Au", "Au", "Sn", "Sn", "Sn", "Au", "Au", "Au", "Sn", "Sn", "Sn", "Au", "Au", "Au", "Sn", "Sn", "Sn", "Au", "Au", "Au"], "cartesian_positions_angstrom": [[-2.891, 3.39, -16.97], [-2.9, 10.362, -16.891], [1.359, 4.748, -16.695], [-3.705, 5.703, -15.506], [-7.874, 4.354, -15.48], [0.565, 7.047, -15.288], [-0.27, 2.63, -14.387], [-0.286, 9.52, -14.361], [-4.245, 8.161, -14.356], [-2.856, 10.517, -13.98], [-2.907, 3.41, -13.945], [-1.416, 5.799, -13.812], [-5.589, 4.592, -13.71], [2.676, 7.749, -13.589], [1.52, 4.556, -13.609], [-2.169, 1.729, -12.058], [-6.289, 6.647, -12.009], [-2.15, 9.595, -11.723], [-2.073, 7.113, -11.593], [2.067, 5.984, -11.584], [-0.054, 2.111, -10.413], [-0.017, 10.393, -10.348], [-4.222, 6.342, -10.304], [-4.134, 10.366, -10.148], [-0.048, 6.317, -10.108], [-4.19, 4.18, -8.769], [-0.066, 4.126, -8.676], [0.031, 0.056, -8.723], [0.059, 8.431, -8.588], [-4.212, 8.308, -8.557], [-6.249, 4.179, -7.327], [2.028, 4.154, -7.264], [2.147, 8.379, -7.272], [-2.136, 4.171, -7.308], [-2.074, 8.353, -7.252], [-2.091, 10.45, -5.912], [-6.266, 6.246, -5.907], [2.086, 6.265, -5.911], [-2.087, 2.104, -5.902], [-2.085, 6.26, -5.908], [-4.176, 2.088, -4.326], [-4.176, 6.264, -4.326], [-4.176, 10.439, -4.326], [0.0, 2.088, -4.326], [0.0, 6.264, -4.326], [-4.176, 4.176, -2.748], [-4.176, 8.351, -2.748], [0.0, 0.0, -2.748], [0.0, 4.176, -2.748], [0.0, 8.351, -2.748], [-6.264, 4.176, -1.374], [2.088, 4.176, -1.374], [2.088, 8.351, -1.374], [-2.088, 4.176, -1.374], [-2.088, 8.351, -1.374], [-2.088, 10.439, 0.0], [-6.264, 6.264, 0.0], [2.088, 6.264, 0.0], [-2.088, 2.088, 0.0], [-2.088, 6.264, 0.0], [-4.176, 2.088, 1.579], [-4.176, 6.264, 1.579], [-4.176, 10.439, 1.579], [0.0, 2.088, 1.579], [0.0, 6.264, 1.579], [-4.176, 4.176, 3.158], [-4.176, 8.351, 3.158], [0.0, 0.0, 3.158], [0.0, 4.176, 3.158], [0.0, 8.351, 3.158], [-6.264, 4.176, 4.531], [2.088, 4.176, 4.531], [2.088, 8.351, 4.531], [-2.088, 4.176, 4.531], [-2.088, 8.351, 4.531], [-2.082, 10.44, 5.922], [-6.264, 6.261, 5.914], [2.098, 6.26, 5.902], [-2.088, 2.086, 5.901], [-2.095, 6.265, 5.903], [0.003, 6.276, 7.459], [-0.009, 2.055, 7.485], [-4.174, 6.234, 7.502], [-4.176, 10.443, 7.504], [-4.155, 2.086, 7.502], [-0.045, 4.178, 8.999], [-4.158, 8.334, 9.058], [0.078, 8.338, 9.068], [-4.187, 4.157, 9.116], [4.161, 8.343, 9.116], [2.03, 4.136, 10.337], [-2.015, 8.356, 10.402], [-2.065, 4.192, 10.462], [-6.283, 4.109, 10.503], [2.106, 8.332, 10.534], [-6.276, 6.261, 11.749], [-2.003, 6.311, 11.799], [2.107, 6.138, 11.805], [-2.058, 10.345, 11.914], [-2.077, 2.136, 11.891], [-4.175, 6.733, 13.242], [-4.184, 9.774, 13.421], [0.076, 6.173, 13.46], [0.027, 1.905, 13.465], [-4.162, 2.392, 13.501], [3.627, 7.978, 14.872], [0.666, 8.437, 14.879], [-4.652, 4.743, 14.96], [0.001, 4.02, 15.203], [-5.901, 6.966, 16.296], [-4.332, 9.751, 16.404], [-1.745, 8.464, 16.271], [-1.491, 1.757, 16.457], [-4.182, 2.63, 16.711], [1.294, 6.206, 16.566], [-6.769, 3.677, 16.715], [-2.346, 4.962, 16.63], [-3.639, 7.28, 17.986], [0.473, 8.573, 18.085], [0.647, 1.708, 18.178], [-4.318, 2.595, 19.492], [-0.138, 3.972, 19.469], [-4.323, 9.643, 19.299], [-2.742, 4.982, 19.469], [1.348, 6.377, 19.542], [-6.943, 3.635, 19.684], [-5.409, 6.053, 19.834], [-1.393, 7.433, 19.801], [2.827, 8.812, 19.824], [-2.167, 9.77, 21.237], [-2.118, 2.851, 21.235], [2.207, 4.302, 21.204], [-2.913, 5.168, 22.593], [1.373, 6.506, 22.686], [-7.119, 3.727, 22.652], [-1.309, 7.554, 22.669], [2.789, 8.929, 22.717], [-5.584, 6.189, 22.693]]}}, {"contact_face": "(10-10)", "contact_strains_percent": [5.3, 1.7], "area_angstrom2": 104.6, "formula": "As24Au24Ga53Sb30Sn31", "electron_barrier_eV": 0.31, "hole_barrier_eV": 0.1, "interface_energy_J_per_m2": 0.59, "k_mesh": [4, 2, 1], "largest_force_eV_per_angstrom": 0.075, "relaxation_settled": true, "thickest_mixed_layer_angstrom": 0.1, "contact_atoms": 55, "contact_atoms_over_3.6_angstrom_from_the_semiconductors": 40, "structure_from_the_learned_potential": {"lattice_angstrom": [[4.176, 4.176, 0.0], [-12.527, 12.527, 0.0], [1.166, -0.591, 39.95]], "species": ["Sn", "Au", "Sn", "Au", "Au", "Au", "Au", "Au", "Au", "Au", "Sn", "Sn", "Sn", "Sn", "Sn", "Ga", "Ga", "Ga", "Sb", "Sb", "Sb", "Sb", "Sb", "Sb", "Ga", "Ga", "Ga", "Ga", "Ga", "Ga", "As", "As", "As", "As", "As", "As", "Ga", "Ga", "Ga", "Ga", "Ga", "Ga", "Sb", "Sb", "Sb", "Sb", "Sb", "Sb", "Ga", "Ga", "Ga", "Ga", "Ga", "Ga", "As", "As", "As", "As", "As", "As", "Ga", "Ga", "Ga", "Ga", "Ga", "Ga", "Sb", "Sb", "Sb", "Sb", "Sb", "Sb", "Ga", "Ga", "Ga", "Ga", "Ga", "Ga", "As", "As", "As", "As", "As", "As", "Ga", "Ga", "Ga", "Ga", "Ga", "Ga", "Sb", "Sb", "Sb", "Sb", "Sb", "Sb", "Ga", "Ga", "Ga", "Ga", "Ga", "Ga", "As", "As", "As", "As", "As", "As", "Ga", "Ga", "Ga", "Ga", "Ga", "Ga", "Sb", "Sb", "Sb", "Sb", "Sb", "Sb", "Ga", "Ga", "Sn", "Sn", "Sn", "Sn", "Sn", "Sn", "Sn", "Sn", "Au", "Au", "Au", "Au", "Au", "Au", "Au", "Au", "Sn", "Sn", "Sn", "Sn", "Sn", "Sn", "Sn", "Sn", "Au", "Au", "Au", "Au", "Au", "Au", "Au", "Au", "Sn", "Sn", "Sn", "Sn", "Sn", "Sn", "Sn", "Sn"], "cartesian_positions_angstrom": [[0.767, 1.695, -14.234], [-4.475, 12.489, -14.885], [-9.311, 11.185, -13.981], [-0.21, 4.298, -14.861], [-1.177, 9.29, -14.704], [-3.424, 7.327, -14.62], [2.02, 6.24, -14.744], [-6.591, 10.412, -14.362], [-7.57, 15.829, -15.229], [-8.979, 13.925, -13.735], [-6.105, 7.724, -13.691], [-2.715, 4.671, -13.582], [-2.211, 7.338, -12.059], [2.06, 5.295, -12.176], [-6.221, 13.776, -11.842], [-6.27, 11.016, -11.923], [2.139, 2.567, -11.85], [-2.059, 10.117, -11.672], [-0.025, 6.291, -10.436], [-0.03, 2.072, -10.374], [-8.23, 10.419, -10.189], [-4.247, 10.445, -10.27], [-4.129, 6.308, -10.18], [-8.372, 14.624, -10.19], [-0.103, 4.194, -8.771], [-8.28, 8.324, -8.63], [-4.074, 4.141, -8.698], [0.063, 0.064, -8.668], [-8.411, 12.514, -8.628], [-4.248, 8.39, -8.621], [-6.26, 12.537, -7.306], [-10.448, 12.542, -7.229], [-2.065, 8.355, -7.347], [-6.264, 8.345, -7.198], [2.062, 4.192, -7.384], [-2.071, 4.166, -7.263], [-6.266, 10.471, -5.897], [-10.442, 10.427, -5.9], [-2.088, 6.291, -5.922], [-6.255, 6.226, -5.901], [-10.442, 14.667, -5.919], [2.087, 6.234, -5.921], [-4.176, 10.439, -4.326], [-8.351, 10.439, -4.326], [0.0, 6.264, -4.326], [-4.176, 6.264, -4.326], [-8.351, 14.615, -4.326], [0.0, 2.088, -4.326], [-8.351, 8.351, -2.748], [-8.351, 12.527, -2.748], [-4.176, 4.176, -2.748], [-4.176, 8.351, -2.748], [0.0, 0.0, -2.748], [0.0, 4.176, -2.748], [-6.264, 12.527, -1.374], [-10.439, 12.527, -1.374], [-2.088, 8.351, -1.374], [-6.264, 8.351, -1.374], [2.088, 4.176, -1.374], [-2.088, 4.176, -1.374], [-6.264, 10.439, 0.0], [-10.439, 10.439, 0.0], [-2.088, 6.264, 0.0], [-6.264, 6.264, 0.0], [-10.439, 14.615, 0.0], [2.088, 6.264, 0.0], [-4.176, 10.439, 1.579], [-8.351, 10.439, 1.579], [0.0, 6.264, 1.579], [-4.176, 6.264, 1.579], [-8.351, 14.615, 1.579], [0.0, 2.088, 1.579], [-8.351, 8.351, 3.158], [-8.351, 12.527, 3.158], [-4.176, 4.176, 3.158], [-4.176, 8.351, 3.158], [0.0, 0.0, 3.158], [0.0, 4.176, 3.158], [-6.264, 12.527, 4.531], [-10.439, 12.527, 4.531], [-2.088, 8.351, 4.531], [-6.264, 8.351, 4.531], [2.088, 4.176, 4.531], [-2.088, 4.176, 4.531], [-6.264, 10.444, 5.915], [-10.437, 10.437, 5.919], [-2.1, 6.267, 5.912], [-6.278, 6.256, 5.909], [-10.425, 14.615, 5.9], [2.09, 6.27, 5.902], [0.014, 2.094, 7.467], [-0.0, 6.281, 7.478], [-4.197, 6.25, 7.498], [-8.353, 14.626, 7.505], [-4.181, 10.407, 7.511], [-8.346, 10.423, 7.509], [0.029, 4.188, 9.028], [-4.175, 4.171, 9.092], [-8.373, 12.527, 9.075], [-4.234, 8.313, 9.102], [-0.005, 0.033, 9.073], [-8.313, 8.321, 9.088], [-2.023, 4.17, 10.419], [-6.242, 12.502, 10.404], [-2.137, 8.291, 10.452], [2.076, 4.261, 10.446], [-10.467, 12.569, 10.463], [-6.278, 8.3, 10.569], [-2.009, 6.209, 11.844], [-6.245, 14.581, 11.746], [2.079, 2.202, 11.803], [-6.199, 10.488, 11.87], [-2.147, 10.309, 11.924], [-2.086, 2.147, 11.886], [-4.113, 5.5, 13.32], [-8.331, 14.576, 13.323], [-8.379, 10.544, 13.382], [0.021, 2.287, 13.472], [0.012, 6.738, 13.538], [-4.221, 10.199, 13.59], [-11.936, 12.559, 14.673], [-8.306, 8.36, 14.775], [-9.253, 12.602, 15.222], [-5.799, 8.747, 15.813], [-0.912, 3.893, 15.763], [-3.883, 6.568, 15.974], [0.554, 6.626, 16.732], [-2.57, 9.669, 16.925], [-5.572, 12.729, 17.02], [-8.777, 16.089, 17.031], [-8.265, 13.332, 17.661], [1.072, 3.929, 17.747], [-2.021, 7.014, 18.004], [-5.18, 10.142, 18.076], [-10.298, 11.167, 18.025], [-4.218, 4.938, 18.231], [-1.045, 1.921, 18.113], [-7.286, 8.025, 18.43], [-7.761, 10.751, 19.112], [-10.884, 13.826, 18.912], [-1.575, 4.451, 19.211], [-4.66, 7.538, 19.358], [-7.405, 14.145, 20.327], [1.938, 4.832, 20.372], [-1.108, 7.969, 20.568], [-4.298, 10.986, 20.66], [-10.147, 14.732, 21.474], [-0.586, 5.252, 21.678], [-3.626, 8.436, 21.811], [-6.876, 11.704, 21.732], [-12.138, 12.538, 21.319], [-2.749, 3.215, 21.651], [-5.854, 6.452, 21.788], [-8.862, 9.507, 21.463], [-9.545, 12.14, 22.456], [-0.24, 2.47, 22.674], [-3.205, 5.784, 22.828], [-6.265, 9.096, 22.868], [-9.005, 15.653, 23.873], [0.375, 6.197, 24.142], [-2.731, 9.305, 24.316], [-5.886, 12.482, 24.222]]}, "structure_relaxed_in_r2scan": {"lattice_angstrom": [[4.176, 4.176, 0.0], [-12.527, 12.527, 0.0], [1.148, -0.618, 39.92]], "species": ["Sn", "Au", "Sn", "Au", "Au", "Au", "Au", "Au", "Au", "Au", "Sn", "Sn", "Sn", "Sn", "Sn", "Ga", "Ga", "Ga", "Sb", "Sb", "Sb", "Sb", "Sb", "Sb", "Ga", "Ga", "Ga", "Ga", "Ga", "Ga", "As", "As", "As", "As", "As", "As", "Ga", "Ga", "Ga", "Ga", "Ga", "Ga", "Sb", "Sb", "Sb", "Sb", "Sb", "Sb", "Ga", "Ga", "Ga", "Ga", "Ga", "Ga", "As", "As", "As", "As", "As", "As", "Ga", "Ga", "Ga", "Ga", "Ga", "Ga", "Sb", "Sb", "Sb", "Sb", "Sb", "Sb", "Ga", "Ga", "Ga", "Ga", "Ga", "Ga", "As", "As", "As", "As", "As", "As", "Ga", "Ga", "Ga", "Ga", "Ga", "Ga", "Sb", "Sb", "Sb", "Sb", "Sb", "Sb", "Ga", "Ga", "Ga", "Ga", "Ga", "Ga", "As", "As", "As", "As", "As", "As", "Ga", "Ga", "Ga", "Ga", "Ga", "Ga", "Sb", "Sb", "Sb", "Sb", "Sb", "Sb", "Ga", "Ga", "Sn", "Sn", "Sn", "Sn", "Sn", "Sn", "Sn", "Sn", "Au", "Au", "Au", "Au", "Au", "Au", "Au", "Au", "Sn", "Sn", "Sn", "Sn", "Sn", "Sn", "Sn", "Sn", "Au", "Au", "Au", "Au", "Au", "Au", "Au", "Au", "Sn", "Sn", "Sn", "Sn", "Sn", "Sn", "Sn", "Sn"], "cartesian_positions_angstrom": [[0.729, 1.656, -14.204], [-4.492, 12.566, -14.85], [-9.332, 11.156, -13.95], [-0.196, 4.264, -14.915], [-1.174, 9.31, -14.731], [-3.413, 7.379, -14.635], [1.964, 6.256, -14.715], [-6.56, 10.426, -14.352], [-7.605, 15.801, -15.212], [-8.993, 13.909, -13.732], [-6.082, 7.734, -13.684], [-2.71, 4.732, -13.652], [-2.207, 7.261, -11.984], [2.098, 5.337, -12.135], [-6.237, 13.776, -11.804], [-6.28, 11.032, -11.902], [2.172, 2.609, -11.858], [-2.079, 10.038, -11.692], [-0.004, 6.272, -10.392], [0.022, 2.061, -10.358], [-8.242, 10.421, -10.179], [-4.25, 10.444, -10.272], [-4.181, 6.312, -10.162], [-8.386, 14.626, -10.168], [-0.108, 4.174, -8.757], [-8.261, 8.324, -8.628], [-4.064, 4.143, -8.692], [0.073, 0.06, -8.647], [-8.426, 12.509, -8.616], [-4.264, 8.395, -8.61], [-6.256, 12.534, -7.315], [-10.45, 12.539, -7.206], [-2.066, 8.352, -7.352], [-6.264, 8.346, -7.181], [2.06, 4.192, -7.379], [-2.069, 4.164, -7.246], [-6.268, 10.478, -5.894], [-10.441, 10.414, -5.898], [-2.088, 6.293, -5.919], [-6.252, 6.218, -5.898], [-10.443, 14.67, -5.915], [2.087, 6.228, -5.916], [-4.176, 10.439, -4.326], [-8.351, 10.439, -4.326], [0.0, 6.264, -4.326], [-4.176, 6.264, -4.326], [-8.351, 14.615, -4.326], [0.0, 2.088, -4.326], [-8.351, 8.351, -2.748], [-8.351, 12.527, -2.748], [-4.176, 4.176, -2.748], [-4.176, 8.351, -2.748], [0.0, 0.0, -2.748], [0.0, 4.176, -2.748], [-6.264, 12.527, -1.374], [-10.439, 12.527, -1.374], [-2.088, 8.351, -1.374], [-6.264, 8.351, -1.374], [2.088, 4.176, -1.374], [-2.088, 4.176, -1.374], [-6.264, 10.439, 0.0], [-10.439, 10.439, 0.0], [-2.088, 6.264, 0.0], [-6.264, 6.264, 0.0], [-10.439, 14.615, 0.0], [2.088, 6.264, 0.0], [-4.176, 10.439, 1.579], [-8.351, 10.439, 1.579], [0.0, 6.264, 1.579], [-4.176, 6.264, 1.579], [-8.351, 14.615, 1.579], [0.0, 2.088, 1.579], [-8.351, 8.351, 3.158], [-8.351, 12.527, 3.158], [-4.176, 4.176, 3.158], [-4.176, 8.351, 3.158], [0.0, 0.0, 3.158], [0.0, 4.176, 3.158], [-6.264, 12.527, 4.531], [-10.439, 12.527, 4.531], [-2.088, 8.351, 4.531], [-6.264, 8.351, 4.531], [2.088, 4.176, 4.531], [-2.088, 4.176, 4.531], [-6.267, 10.444, 5.915], [-10.436, 10.436, 5.921], [-2.097, 6.267, 5.914], [-6.275, 6.253, 5.909], [-10.424, 14.613, 5.901], [2.093, 6.269, 5.902], [0.015, 2.092, 7.463], [0.003, 6.282, 7.476], [-4.195, 6.243, 7.496], [-8.352, 14.628, 7.505], [-4.18, 10.412, 7.502], [-8.346, 10.426, 7.511], [0.031, 4.186, 9.02], [-4.168, 4.166, 9.1], [-8.374, 12.531, 9.077], [-4.24, 8.314, 9.084], [-0.001, 0.035, 9.073], [-8.31, 8.319, 9.084], [-2.014, 4.163, 10.414], [-6.24, 12.492, 10.4], [-2.148, 8.289, 10.425], [2.074, 4.265, 10.431], [-10.464, 12.575, 10.465], [-6.272, 8.305, 10.556], [-2.018, 6.218, 11.824], [-6.246, 14.575, 11.73], [2.07, 2.213, 11.799], [-6.18, 10.484, 11.883], [-2.159, 10.31, 11.884], [-2.088, 2.135, 11.888], [-4.137, 5.482, 13.284], [-8.33, 14.645, 13.303], [-8.378, 10.535, 13.36], [0.021, 2.278, 13.474], [-0.004, 6.775, 13.511], [-4.19, 10.199, 13.594], [-11.873, 12.579, 14.732], [-8.298, 8.367, 14.788], [-9.165, 12.638, 15.152], [-5.792, 8.68, 15.816], [-0.964, 3.949, 15.71], [-3.874, 6.534, 15.929], [0.598, 6.663, 16.746], [-2.605, 9.639, 16.852], [-5.61, 12.68, 17.034], [-8.785, 16.052, 17.05], [-8.302, 13.285, 17.68], [1.042, 3.974, 17.696], [-2.031, 7.013, 17.976], [-5.186, 10.113, 18.082], [-10.306, 11.106, 18.056], [-4.218, 4.934, 18.2], [-1.018, 1.922, 18.112], [-7.249, 7.968, 18.4], [-7.745, 10.735, 19.16], [-10.887, 13.794, 18.883], [-1.56, 4.457, 19.172], [-4.587, 7.577, 19.319], [-7.435, 14.143, 20.328], [1.943, 4.838, 20.346], [-1.112, 7.957, 20.536], [-4.289, 11.069, 20.672], [-10.185, 14.768, 21.395], [-0.593, 5.266, 21.647], [-3.606, 8.458, 21.811], [-6.869, 11.692, 21.716], [-12.097, 12.515, 21.386], [-2.754, 3.235, 21.618], [-5.834, 6.466, 21.73], [-8.914, 9.562, 21.546], [-9.485, 12.272, 22.607], [-0.244, 2.476, 22.665], [-3.236, 5.791, 22.816], [-6.282, 9.08, 22.853], [-9.064, 15.566, 23.867], [0.374, 6.182, 24.125], [-2.728, 9.357, 24.311], [-5.918, 12.456, 24.2]]}}], "notes_on_the_results": {"notes": ["the search could add or remove atoms at the chemical potentials given, as if from a reservoir, and the interface energy includes what that gained; had the two crystals been their only source, with pure elements left over or the alloy's proportions shifted, the same cells would give 0.63 J/m², or less if those elements reacted in turn", "along (001) this ordered alloy is a stack of pure planes, and the search tried only three of each face's four endings, so which parent compound's layer meets the contact, and a surplus of up to a plane, may come from that limit or from only a slight preference"]}, "run_times": ["structure search with the learned potential PET-MAD, 2 runs (138 to 162 atoms): 627 to 661 s each on 16 vCPUs (AMD EPYC).", "r²SCAN relaxation in our DFT code (138 atoms): 155 s on 16 vCPUs (AMD EPYC).", "r²SCAN single point in our DFT code (138 atoms): 351 s on 60 vCPUs (AMD EPYC).", "r²SCAN relaxation in our DFT code (162 atoms): 299 s on 60 vCPUs (AMD EPYC).", "r²SCAN single point in our DFT code (162 atoms): 112 s on 60 vCPUs (AMD EPYC)."]}